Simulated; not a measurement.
{"material": "amorphous Ge₀.₆B₀.₄O₁.₈ on GaN", "family": "amorphous insulators on GaN and silicon carbide", "design": {"channel": "GaN", "host": "Ge", "guest": "B", "share": 0.4, "nitrogen": 0}, "what": "one periodic stack of amorphous Ge₀.₆B₀.₄O₁.₈ and GaN(0001), with two interfaces", "formula": "Ga120B18Ge27H18N120O90", "method": "Quenched from the melt with the learned potential PET-MAD, and partly relaxed in r²SCAN with the channel's inner planes held. The barriers use this stack's line-up, HSE06 edges for the channel, and dielectric-dependent PBE0 edges for the vibrating glass. The channel is two mirrored halves, whose backs are capped with hydrogen and face each other across a gap.", "check_against_measurements": {"summary": "Barriers for holes were compared with 18 photoemission values from three groups, mostly of simple oxides on GaN. A change of insulator within one group's values was 0.63 eV off, against 1.03 eV for predicting no change, but among the metal oxides alone it was hardly better than predicting no change. Barriers for electrons failed the same check (1.6 eV off, no better than no change), and oxynitrides, the interface's own dipole and the other properties are unchecked.", "properties": {"barrier for holes": {"bar": "missed, with an error in a change of 0.63 eV, where 0.5 was allowed and predicting no change gives 1.03", "least_change_taken_as_resolved": "0.65 eV"}}, "failed": {"barrier for electrons": "an error in a change of 1.63 eV, against a bar of 0.50 and 1.60 for predicting no change"}}, "known_limit": "Against 12 measured cases on GaN and SiC, ten of this method's conduction edges were within about 0.8 eV, as often high as low. MgO's was about 3 eV too low, and that of an oxide of Al and Ti 1.5 eV too high. So a change in the barrier for electrons between insulators was no better than predicting none.", "caveats": ["By our own rule, a cell is partly crystallised if its cations' strongest Bragg peak is over half a perfect crystal's. Glassy ones have 0.15 to 0.4 of it, and some lie between.", "The hybrid's gaps of these glasses can miss those of real films by about 2 eV either way. Silica's is 9.9 eV against a measured 8.9 (Afanas'ev and Stesmans, 2000), and MgO's barriers on GaN are 2.3 eV for holes and 0.1 for electrons, against a measured 1.2 and 2.8 (Supardan and colleagues, 2019)."], "quench_ps": 14.1, "partly_crystallised": false, "strongest_bragg_peak_of_the_cations": 0.167, "barriers_ev": {"electrons": 1.67, "holes": 3.023}, "r2scan_gap_at_one_k_point_ev": 2.205, "largest_force_left_ev_angstrom": 0.1, "structure_from_learned_potential": {"lattice_angstrom": [[9.567, 5.524, 0.0], [-9.567, 5.524, 0.0], [0.0, 0.0, 50.529]], "sites_fractional": [["Ga", 0.9989, 0.4998, 0.5555], ["Ga", 0.1628, 0.8308, 0.5547], ["Ga", 0.9918, 0.9917, 0.5559], ["Ga", 0.1606, 0.3282, 0.5537], ["Ga", 0.3324, 0.6623, 0.553], ["Ga", 0.3328, 0.1695, 0.557], ["Ga", 0.4971, 0.5015, 0.5543], ["Ga", 0.6712, 0.8362, 0.556], ["Ga", 0.4959, 0.9965, 0.5564], ["Ga", 0.6625, 0.3272, 0.5526], ["Ga", 0.8247, 0.6551, 0.5569], ["Ga", 0.8333, 0.1693, 0.5554], ["N", 0.1674, 0.6664, 0.5422], ["N", 0.331, 0.0001, 0.5437], ["N", 0.1614, 0.1593, 0.5434], ["N", 0.3297, 0.4964, 0.5413], ["N", 0.5008, 0.8326, 0.5433], ["N", 0.4967, 0.334, 0.5422], ["N", 0.6676, 0.6675, 0.5427], ["N", 0.8334, 0.0037, 0.5421], ["N", 0.6612, 0.1579, 0.5424], ["N", 0.8308, 0.4953, 0.5419], ["N", 0.9938, 0.8234, 0.5431], ["N", 0.9974, 0.335, 0.5418], ["Ga", 0.1663, 0.6663, 0.5038], ["Ga", 0.3334, 0.0005, 0.5045], ["Ga", 0.1658, 0.165, 0.5045], ["Ga", 0.3331, 0.4995, 0.5033], ["Ga", 0.5012, 0.834, 0.5043], ["Ga", 0.499, 0.3333, 0.5038], ["Ga", 0.6677, 0.6672, 0.5042], ["Ga", 0.8336, 0.0008, 0.5041], ["Ga", 0.6662, 0.1647, 0.5039], ["Ga", 0.8336, 0.5003, 0.5038], ["Ga", 0.9986, 0.8316, 0.5044], ["Ga", 0.9994, 0.3337, 0.5038], ["N", 0.0, 0.5, 0.4912], ["N", 0.1667, 0.8333, 0.4912], ["N", 0.0, 0.0, 0.4912], ["N", 0.1667, 0.3333, 0.4912], ["N", 0.3333, 0.6667, 0.4912], ["N", 0.3333, 0.1667, 0.4912], ["N", 0.5, 0.5, 0.4912], ["N", 0.6667, 0.8333, 0.4912], ["N", 0.5, 0.0, 0.4912], ["N", 0.6667, 0.3333, 0.4912], ["N", 0.8333, 0.6667, 0.4912], ["N", 0.8333, 0.1667, 0.4912], ["Ga", 0.0, 0.5, 0.4525], ["Ga", 0.1667, 0.8333, 0.4525], ["Ga", 0.0, 0.0, 0.4525], ["Ga", 0.1667, 0.3333, 0.4525], ["Ga", 0.3333, 0.6667, 0.4525], ["Ga", 0.3333, 0.1667, 0.4525], ["Ga", 0.5, 0.5, 0.4525], ["Ga", 0.6667, 0.8333, 0.4525], ["Ga", 0.5, 0.0, 0.4525], ["Ga", 0.6667, 0.3333, 0.4525], ["Ga", 0.8333, 0.6667, 0.4525], ["Ga", 0.8333, 0.1667, 0.4525], ["N", 0.1667, 0.6667, 0.4398], ["N", 0.3333, 1.0, 0.4398], ["N", 0.1667, 0.1667, 0.4398], ["N", 0.3333, 0.5, 0.4398], ["N", 0.5, 0.8333, 0.4398], ["N", 0.5, 0.3333, 0.4398], ["N", 0.6667, 0.6667, 0.4398], ["N", 0.8333, 1.0, 0.4398], ["N", 0.6667, 0.1667, 0.4398], ["N", 0.8333, 0.5, 0.4398], ["N", 0.0, 0.8333, 0.4398], ["N", 1.0, 0.3333, 0.4398], ["Ga", 0.1667, 0.6667, 0.4011], ["Ga", 0.3333, 1.0, 0.4011], ["Ga", 0.1667, 0.1667, 0.4011], ["Ga", 0.3333, 0.5, 0.4011], ["Ga", 0.5, 0.8333, 0.4011], ["Ga", 0.5, 0.3333, 0.4011], ["Ga", 0.6667, 0.6667, 0.4011], ["Ga", 0.8333, 1.0, 0.4011], ["Ga", 0.6667, 0.1667, 0.4011], ["Ga", 0.8333, 0.5, 0.4011], ["Ga", 0.0, 0.8333, 0.4011], ["Ga", 1.0, 0.3333, 0.4011], ["N", 0.0, 0.5, 0.3884], ["N", 0.1667, 0.8333, 0.3884], ["N", 0.0, 0.0, 0.3884], ["N", 0.1667, 0.3333, 0.3884], ["N", 0.3333, 0.6667, 0.3884], ["N", 0.3333, 0.1667, 0.3884], ["N", 0.5, 0.5, 0.3884], ["N", 0.6667, 0.8333, 0.3884], ["N", 0.5, 0.0, 0.3884], ["N", 0.6667, 0.3333, 0.3884], ["N", 0.8333, 0.6667, 0.3884], ["N", 0.8333, 0.1667, 0.3884], ["Ga", 0.0, 0.5, 0.3497], ["Ga", 0.1667, 0.8333, 0.3497], ["Ga", 0.0, 0.0, 0.3497], ["Ga", 0.1667, 0.3333, 0.3497], ["Ga", 0.3333, 0.6667, 0.3497], ["Ga", 0.3333, 0.1667, 0.3497], ["Ga", 0.5, 0.5, 0.3497], ["Ga", 0.6667, 0.8333, 0.3497], ["Ga", 0.5, 0.0, 0.3497], ["Ga", 0.6667, 0.3333, 0.3497], ["Ga", 0.8333, 0.6667, 0.3497], ["Ga", 0.8333, 0.1667, 0.3497], ["N", 0.1667, 0.6667, 0.337], ["N", 0.3333, 1.0, 0.337], ["N", 0.1667, 0.1667, 0.337], ["N", 0.3333, 0.5, 0.337], ["N", 0.5, 0.8333, 0.337], ["N", 0.5, 0.3333, 0.337], ["N", 0.6667, 0.6667, 0.337], ["N", 0.8333, 1.0, 0.337], ["N", 0.6667, 0.1667, 0.337], ["N", 0.8333, 0.5, 0.337], ["N", 0.0, 0.8333, 0.337], ["N", 1.0, 0.3333, 0.337], ["H", 0.3333, 1.0, 0.3168], ["H", 0.1667, 0.1667, 0.3168], ["H", 0.3333, 0.5, 0.3168], ["H", 0.5, 0.8333, 0.3168], ["H", 0.6667, 0.6667, 0.3168], ["H", 0.6667, 0.1667, 0.3168], ["H", 0.8333, 0.5, 0.3168], ["H", 0.0, 0.8333, 0.3168], ["H", 1.0, 0.3333, 0.3168], ["Ga", 0.0028, 0.5008, 0.9993], ["Ga", 0.1706, 0.8376, 0.0007], ["Ga", 0.0026, 0.9979, 0.0006], ["Ga", 0.1639, 0.3293, 0.0005], ["Ga", 0.3331, 0.6601, 0.9984], ["Ga", 0.3317, 0.1632, 0.0035], ["Ga", 0.4987, 0.4931, 0.0013], ["Ga", 0.671, 0.8316, 0.0013], ["Ga", 0.5054, 0.0063, 0.9978], ["Ga", 0.6743, 0.3329, 0.0005], ["Ga", 0.8384, 0.6681, 0.0002], ["Ga", 0.8382, 0.1679, 0.9993], ["N", 0.1725, 0.6702, 0.0117], ["N", 0.3403, 0.0007, 0.0135], ["N", 0.1673, 0.1647, 0.0145], ["N", 0.333, 0.4956, 0.0128], ["N", 0.5022, 0.8332, 0.0098], ["N", 0.5034, 0.33, 0.0128], ["N", 0.6654, 0.6629, 0.012], ["N", 0.8327, 0.9961, 0.013], ["N", 0.6719, 0.1649, 0.0128], ["N", 0.837, 0.5026, 0.0127], ["N", 0.0028, 0.8338, 0.0137], ["N", 0.001, 0.3354, 0.0134], ["Ga", 0.1673, 0.6669, 0.0507], ["Ga", 0.3345, 0.9995, 0.0517], ["Ga", 0.1661, 0.1665, 0.0521], ["Ga", 0.3324, 0.4991, 0.0513], ["Ga", 0.4998, 0.8338, 0.0504], ["Ga", 0.501, 0.3329, 0.0517], ["Ga", 0.667, 0.6664, 0.0514], ["Ga", 0.8337, 0.0002, 0.0515], ["Ga", 0.6675, 0.1659, 0.0511], ["Ga", 0.8345, 0.5005, 0.0512], ["Ga", 0.0007, 0.834, 0.0516], ["Ga", 0.9999, 0.3337, 0.0513], ["N", 0.0, 0.5, 0.0641], ["N", 0.1667, 0.8333, 0.0641], ["N", 0.0, 0.0, 0.0641], ["N", 0.1667, 0.3333, 0.0641], ["N", 0.3333, 0.6667, 0.0641], ["N", 0.3333, 0.1667, 0.0641], ["N", 0.5, 0.5, 0.0641], ["N", 0.6667, 0.8333, 0.0641], ["N", 0.5, 0.0, 0.0641], ["N", 0.6667, 0.3333, 0.0641], ["N", 0.8333, 0.6667, 0.0641], ["N", 0.8333, 0.1667, 0.0641], ["Ga", 0.0, 0.5, 0.1028], ["Ga", 0.1667, 0.8333, 0.1028], ["Ga", 0.0, 0.0, 0.1028], ["Ga", 0.1667, 0.3333, 0.1028], ["Ga", 0.3333, 0.6667, 0.1028], ["Ga", 0.3333, 0.1667, 0.1028], ["Ga", 0.5, 0.5, 0.1028], ["Ga", 0.6667, 0.8333, 0.1028], ["Ga", 0.5, 0.0, 0.1028], ["Ga", 0.6667, 0.3333, 0.1028], ["Ga", 0.8333, 0.6667, 0.1028], ["Ga", 0.8333, 0.1667, 0.1028], ["N", 0.1667, 0.6667, 0.1155], ["N", 0.3333, 1.0, 0.1155], ["N", 0.1667, 0.1667, 0.1155], ["N", 0.3333, 0.5, 0.1155], ["N", 0.5, 0.8333, 0.1155], ["N", 0.5, 0.3333, 0.1155], ["N", 0.6667, 0.6667, 0.1155], ["N", 0.8333, 1.0, 0.1155], ["N", 0.6667, 0.1667, 0.1155], ["N", 0.8333, 0.5, 0.1155], ["N", 0.0, 0.8333, 0.1155], ["N", 1.0, 0.3333, 0.1155], ["Ga", 0.1667, 0.6667, 0.1542], ["Ga", 0.3333, 1.0, 0.1542], ["Ga", 0.1667, 0.1667, 0.1542], ["Ga", 0.3333, 0.5, 0.1542], ["Ga", 0.5, 0.8333, 0.1542], ["Ga", 0.5, 0.3333, 0.1542], ["Ga", 0.6667, 0.6667, 0.1542], ["Ga", 0.8333, 1.0, 0.1542], ["Ga", 0.6667, 0.1667, 0.1542], ["Ga", 0.8333, 0.5, 0.1542], ["Ga", 0.0, 0.8333, 0.1542], ["Ga", 1.0, 0.3333, 0.1542], ["N", 0.0, 0.5, 0.1669], ["N", 0.1667, 0.8333, 0.1669], ["N", 0.0, 0.0, 0.1669], ["N", 0.1667, 0.3333, 0.1669], ["N", 0.3333, 0.6667, 0.1669], ["N", 0.3333, 0.1667, 0.1669], ["N", 0.5, 0.5, 0.1669], ["N", 0.6667, 0.8333, 0.1669], ["N", 0.5, 0.0, 0.1669], ["N", 0.6667, 0.3333, 0.1669], ["N", 0.8333, 0.6667, 0.1669], ["N", 0.8333, 0.1667, 0.1669], ["Ga", 0.0, 0.5, 0.2056], ["Ga", 0.1667, 0.8333, 0.2056], ["Ga", 0.0, 0.0, 0.2056], ["Ga", 0.1667, 0.3333, 0.2056], ["Ga", 0.3333, 0.6667, 0.2056], ["Ga", 0.3333, 0.1667, 0.2056], ["Ga", 0.5, 0.5, 0.2056], ["Ga", 0.6667, 0.8333, 0.2056], ["Ga", 0.5, 0.0, 0.2056], ["Ga", 0.6667, 0.3333, 0.2056], ["Ga", 0.8333, 0.6667, 0.2056], ["Ga", 0.8333, 0.1667, 0.2056], ["N", 0.1667, 0.6667, 0.2183], ["N", 0.3333, 1.0, 0.2183], ["N", 0.1667, 0.1667, 0.2183], ["N", 0.3333, 0.5, 0.2183], ["N", 0.5, 0.8333, 0.2183], ["N", 0.5, 0.3333, 0.2183], ["N", 0.6667, 0.6667, 0.2183], ["N", 0.8333, 1.0, 0.2183], ["N", 0.6667, 0.1667, 0.2183], ["N", 0.8333, 0.5, 0.2183], ["N", 0.0, 0.8333, 0.2183], ["N", 1.0, 0.3333, 0.2183], ["H", 0.3333, 1.0, 0.2385], ["H", 0.1667, 0.1667, 0.2385], ["H", 0.3333, 0.5, 0.2385], ["H", 0.5, 0.8333, 0.2385], ["H", 0.6667, 0.6667, 0.2385], ["H", 0.6667, 0.1667, 0.2385], ["H", 0.8333, 0.5, 0.2385], ["H", 0.0, 0.8333, 0.2385], ["H", 1.0, 0.3333, 0.2385], ["O", 0.8798, 0.1715, 0.7884], ["O", 0.6533, 0.1051, 0.6909], ["O", 0.3507, 0.6355, 0.9629], ["O", 0.1328, 0.2823, 0.9655], ["Ge", 0.4064, 0.2175, 0.623], ["B", 0.8338, 0.7778, 0.9484], ["B", 0.0347, 0.9954, 0.8599], ["Ge", 0.2715, 0.8867, 0.7436], ["O", 0.9902, 0.4581, 0.8763], ["O", 0.5549, 0.3857, 0.629], ["O", 0.6372, 0.8895, 0.6601], ["Ge", 0.0609, 0.373, 0.895], ["Ge", 0.284, 0.6841, 0.7837], ["O", 0.5187, 0.6893, 0.7069], ["O", 0.1099, 0.5471, 0.7883], ["O", 0.5039, 0.5346, 0.5898], ["Ge", 0.9981, 0.0421, 0.689], ["B", 0.664, 0.9776, 0.8481], ["O", 0.5949, 0.6732, 0.8037], ["O", 0.5142, 0.0369, 0.9618], ["O", 0.0318, 0.5211, 0.9646], ["O", 0.0657, 0.0065, 0.8853], ["O", 0.4001, 0.0679, 0.7439], ["O", 0.48, 0.4614, 0.9639], ["O", 0.8502, 0.7025, 0.7749], ["Ge", 0.7719, 0.7217, 0.803], ["O", 0.824, 0.8662, 0.63], ["O", 0.8806, 0.1613, 0.9645], ["O", 0.3926, 0.5505, 0.8484], ["O", 0.0907, 0.826, 0.7371], ["B", 0.018, 0.5012, 0.9386], ["O", 0.7148, 0.066, 0.8692], ["O", 0.8536, 0.3492, 0.8195], ["O", 0.836, 0.0413, 0.6932], ["O", 0.8618, 0.9058, 0.8079], ["O", 0.6166, 0.9187, 0.7383], ["O", 0.0759, 0.069, 0.7208], ["O", 0.1112, 0.2044, 0.6249], ["O", 0.8171, 0.3994, 0.6293], ["Ge", 0.9635, 0.5848, 0.8922], ["O", 0.4491, 0.8723, 0.6345], ["O", 0.949, 0.195, 0.9021], ["B", 0.825, 0.8852, 0.6028], ["O", 0.3809, 0.656, 0.7587], ["O", 0.5021, 0.6859, 0.6367], ["O", 0.0006, 0.5198, 0.5915], ["O", 0.6964, 0.1831, 0.9168], ["Ge", 0.7042, 0.4359, 0.6095], ["O", 0.1078, 0.4674, 0.9249], ["O", 0.7835, 0.6234, 0.8284], ["O", 0.3088, 0.1519, 0.9652], ["O", 0.0032, 0.033, 0.965], ["Ge", 0.9091, 0.7206, 0.7422], ["O", 0.0567, 0.1301, 0.7672], ["O", 0.7013, 0.927, 0.9167], ["O", 0.9209, 0.5221, 0.9246], ["B", 0.9359, 0.1411, 0.7689], ["O", 0.3466, 0.6748, 0.5912], ["O", 0.7, 0.856, 0.5917], ["O", 0.7179, 0.668, 0.6719], ["O", 0.848, 0.5971, 0.8702], ["O", 0.1072, 0.1907, 0.6719], ["Ge", 0.7258, 0.0695, 0.7197], ["O", 0.865, 0.7057, 0.9653], ["O", 0.2015, 0.0218, 0.9272], ["O", 0.8017, 0.601, 0.5935], ["Ge", 0.3081, 0.7958, 0.6087], ["B", 0.0209, 0.0992, 0.7409], ["B", 0.5319, 0.815, 0.6433], ["O", 0.4252, 0.0751, 0.6319], ["B", 0.2501, 0.4749, 0.8531], ["O", 0.2796, 0.438, 0.6288], ["O", 0.9481, 0.9313, 0.5899], ["O", 0.8946, 0.8193, 0.9238], ["B", 0.8808, 0.6148, 0.8436], ["Ge", 0.7477, 0.1855, 0.8052], ["O", 0.828, 0.5417, 0.7337], ["Ge", 0.5735, 0.186, 0.7547], ["Ge", 0.6676, 0.6694, 0.7045], ["O", 0.1633, 0.8091, 0.5921], ["O", 0.1815, 0.8951, 0.9663], ["O", 0.2957, 0.2016, 0.6492], ["O", 0.881, 0.2037, 0.6486], ["O", 0.5004, 0.2514, 0.9265], ["O", 0.7162, 0.7974, 0.9537], ["O", 0.333, 0.8074, 0.7207], ["Ge", 0.7307, 0.071, 0.6637], ["B", 0.1819, 0.3312, 0.6129], ["O", 0.9893, 0.0718, 0.8444], ["O", 0.3328, 0.3924, 0.9241], ["Ge", 0.6058, 0.1935, 0.944], ["B", 0.9534, 0.9577, 0.8277], ["Ge", 0.409, 0.5748, 0.6109], ["O", 0.1793, 0.6874, 0.6316], ["O", 0.2741, 0.8325, 0.7757], ["B", 0.6817, 0.465, 0.7338], ["O", 0.4572, 0.9633, 0.5939], ["B", 0.506, 0.0221, 0.6223], ["B", 0.649, 0.8078, 0.9304], ["O", 0.6044, 0.3544, 0.7501], ["O", 0.9333, 0.6767, 0.6392], ["Ge", 0.4084, 0.5532, 0.9422], ["O", 0.7212, 0.1973, 0.7395], ["O", 0.8614, 0.1974, 0.591], ["O", 0.1675, 0.3648, 0.5883], ["O", 0.1538, 0.462, 0.8346], ["Ge", 0.0605, 0.8896, 0.9094], ["O", 0.3787, 0.7354, 0.813], ["O", 0.8958, 0.111, 0.7414], ["O", 0.0956, 0.7626, 0.897], ["Ge", 0.8651, 0.776, 0.6525], ["Ge", 0.8163, 0.2456, 0.6196], ["Ge", 0.0263, 0.6518, 0.6135], ["O", 0.603, 0.8343, 0.8506], ["B", 0.2232, 0.013, 0.9533], ["Ge", 0.4964, 0.6976, 0.8286], ["O", 0.6024, 0.1694, 0.7884], ["Ge", 0.0277, 0.4902, 0.8197], ["O", 0.2098, 0.4066, 0.8771], ["O", 0.6981, 0.3338, 0.9651], ["O", 0.9908, 0.8968, 0.6747], ["Ge", 0.7662, 0.0901, 0.9022], ["Ge", 0.4603, 0.7638, 0.7308], ["O", 0.329, 0.1942, 0.5923], ["O", 0.6491, 0.0959, 0.6295], ["B", 0.005, 0.1598, 0.9633], ["O", 0.017, 0.8926, 0.8414], ["O", 0.6056, 0.504, 0.7183], ["O", 0.6461, 0.2935, 0.5881], ["O", 0.5319, 0.6878, 0.9221], ["O", 0.6685, 0.0328, 0.8237], ["O", 0.8178, 0.7883, 0.7237], ["B", 0.1725, 0.1991, 0.6483], ["O", 0.9997, 0.6192, 0.8336], ["Ge", 0.3961, 0.3012, 0.9426]]}, "structure_after_r2scan": {"lattice_angstrom": [[9.567, 5.524, 0.0], [-9.567, 5.524, 0.0], [0.0, 0.0, 50.529]], "sites_fractional": [["Ga", 0.9976, 0.5006, 0.5555], ["Ga", 0.1613, 0.8316, 0.5546], ["Ga", 0.9908, 0.9926, 0.5557], ["Ga", 0.1595, 0.3293, 0.5539], ["Ga", 0.3312, 0.6631, 0.5529], ["Ga", 0.331, 0.1704, 0.557], ["Ga", 0.4959, 0.5023, 0.5542], ["Ga", 0.6698, 0.837, 0.5558], ["Ga", 0.4947, 0.9974, 0.5563], ["Ga", 0.6612, 0.3275, 0.5529], ["Ga", 0.8226, 0.6553, 0.5568], ["Ga", 0.8322, 0.1702, 0.5556], ["N", 0.1662, 0.6671, 0.5423], ["N", 0.3297, 0.0011, 0.5438], ["N", 0.1602, 0.1607, 0.5434], ["N", 0.3285, 0.4971, 0.5414], ["N", 0.4994, 0.8333, 0.5432], ["N", 0.4957, 0.3345, 0.5424], ["N", 0.6662, 0.6682, 0.5426], ["N", 0.8324, 0.0049, 0.5421], ["N", 0.6603, 0.159, 0.5425], ["N", 0.8293, 0.4958, 0.542], ["N", 0.9923, 0.824, 0.5432], ["N", 0.9962, 0.3355, 0.5419], ["Ga", 0.1661, 0.6663, 0.5037], ["Ga", 0.3332, 0.0008, 0.5045], ["Ga", 0.1657, 0.1654, 0.5045], ["Ga", 0.3329, 0.4995, 0.5033], ["Ga", 0.5011, 0.8342, 0.5042], ["Ga", 0.4989, 0.3335, 0.5039], ["Ga", 0.6675, 0.6674, 0.5042], ["Ga", 0.8335, 0.0011, 0.5041], ["Ga", 0.6662, 0.1649, 0.5039], ["Ga", 0.8334, 0.5003, 0.5038], ["Ga", 0.9983, 0.8316, 0.5044], ["Ga", 0.9991, 0.3337, 0.5038], ["N", 0.0, 0.5, 0.4912], ["N", 0.1667, 0.8333, 0.4912], ["N", 0.0, 0.0, 0.4912], ["N", 0.1667, 0.3333, 0.4912], ["N", 0.3333, 0.6667, 0.4912], ["N", 0.3333, 0.1667, 0.4912], ["N", 0.5, 0.5, 0.4912], ["N", 0.6667, 0.8333, 0.4912], ["N", 0.5, 0.0, 0.4912], ["N", 0.6667, 0.3333, 0.4912], ["N", 0.8333, 0.6667, 0.4912], ["N", 0.8333, 0.1667, 0.4912], ["Ga", 0.0, 0.5, 0.4525], ["Ga", 0.1667, 0.8333, 0.4525], ["Ga", 0.0, 0.0, 0.4525], ["Ga", 0.1667, 0.3333, 0.4525], ["Ga", 0.3333, 0.6667, 0.4525], ["Ga", 0.3333, 0.1667, 0.4525], ["Ga", 0.5, 0.5, 0.4525], ["Ga", 0.6667, 0.8333, 0.4525], ["Ga", 0.5, 0.0, 0.4525], ["Ga", 0.6667, 0.3333, 0.4525], ["Ga", 0.8333, 0.6667, 0.4525], ["Ga", 0.8333, 0.1667, 0.4525], ["N", 0.1667, 0.6667, 0.4398], ["N", 0.3333, 1.0, 0.4398], ["N", 0.1667, 0.1667, 0.4398], ["N", 0.3333, 0.5, 0.4398], ["N", 0.5, 0.8333, 0.4398], ["N", 0.5, 0.3333, 0.4398], ["N", 0.6667, 0.6667, 0.4398], ["N", 0.8333, 1.0, 0.4398], ["N", 0.6667, 0.1667, 0.4398], ["N", 0.8333, 0.5, 0.4398], ["N", 0.0, 0.8333, 0.4398], ["N", 1.0, 0.3333, 0.4398], ["Ga", 0.1667, 0.6667, 0.4011], ["Ga", 0.3333, 1.0, 0.4011], ["Ga", 0.1667, 0.1667, 0.4011], ["Ga", 0.3333, 0.5, 0.4011], ["Ga", 0.5, 0.8333, 0.4011], ["Ga", 0.5, 0.3333, 0.4011], ["Ga", 0.6667, 0.6667, 0.4011], ["Ga", 0.8333, 1.0, 0.4011], ["Ga", 0.6667, 0.1667, 0.4011], ["Ga", 0.8333, 0.5, 0.4011], ["Ga", 0.0, 0.8333, 0.4011], ["Ga", 1.0, 0.3333, 0.4011], ["N", 0.0, 0.5, 0.3884], ["N", 0.1667, 0.8333, 0.3884], ["N", 0.0, 0.0, 0.3884], ["N", 0.1667, 0.3333, 0.3884], ["N", 0.3333, 0.6667, 0.3884], ["N", 0.3333, 0.1667, 0.3884], ["N", 0.5, 0.5, 0.3884], ["N", 0.6667, 0.8333, 0.3884], ["N", 0.5, 0.0, 0.3884], ["N", 0.6667, 0.3333, 0.3884], ["N", 0.8333, 0.6667, 0.3884], ["N", 0.8333, 0.1667, 0.3884], ["Ga", 0.0, 0.5, 0.3497], ["Ga", 0.1667, 0.8333, 0.3497], ["Ga", 0.0, 0.0, 0.3497], ["Ga", 0.1667, 0.3333, 0.3497], ["Ga", 0.3333, 0.6667, 0.3497], ["Ga", 0.3333, 0.1667, 0.3497], ["Ga", 0.5, 0.5, 0.3497], ["Ga", 0.6667, 0.8333, 0.3497], ["Ga", 0.5, 0.0, 0.3497], ["Ga", 0.6667, 0.3333, 0.3497], ["Ga", 0.8333, 0.6667, 0.3497], ["Ga", 0.8333, 0.1667, 0.3497], ["N", 0.1667, 0.6667, 0.337], ["N", 0.3333, 1.0, 0.337], ["N", 0.1667, 0.1667, 0.337], ["N", 0.3333, 0.5, 0.337], ["N", 0.5, 0.8333, 0.337], ["N", 0.5, 0.3333, 0.337], ["N", 0.6667, 0.6667, 0.337], ["N", 0.8333, 1.0, 0.337], ["N", 0.6667, 0.1667, 0.337], ["N", 0.8333, 0.5, 0.337], ["N", 0.0, 0.8333, 0.337], ["N", 1.0, 0.3333, 0.337], ["H", 0.3333, 1.0, 0.3168], ["H", 0.1667, 0.1667, 0.3168], ["H", 0.3333, 0.5, 0.3168], ["H", 0.5, 0.8333, 0.3168], ["H", 0.6667, 0.6667, 0.3168], ["H", 0.6667, 0.1667, 0.3168], ["H", 0.8333, 0.5, 0.3168], ["H", 0.0, 0.8333, 0.3168], ["H", 1.0, 0.3333, 0.3168], ["Ga", 0.0028, 0.5024, 0.999], ["Ga", 0.1707, 0.8394, 0.0004], ["Ga", 0.0033, 0.9998, 0.001], ["Ga", 0.166, 0.3318, 0.0007], ["Ga", 0.3346, 0.6631, 0.9987], ["Ga", 0.3323, 0.1648, 0.0035], ["Ga", 0.5, 0.4953, 0.0018], ["Ga", 0.6733, 0.8338, 0.9991], ["Ga", 0.5059, 0.0082, 0.9976], ["Ga", 0.6738, 0.335, 0.0006], ["Ga", 0.8388, 0.6696, 0.0005], ["Ga", 0.8393, 0.1689, 0.9994], ["N", 0.1723, 0.6713, 0.0114], ["N", 0.3409, 0.0022, 0.0134], ["N", 0.1681, 0.1668, 0.0145], ["N", 0.3342, 0.498, 0.0129], ["N", 0.5044, 0.8358, 0.0094], ["N", 0.503, 0.3314, 0.013], ["N", 0.6661, 0.6654, 0.012], ["N", 0.8332, 0.9974, 0.0129], ["N", 0.673, 0.1671, 0.0124], ["N", 0.8369, 0.5037, 0.0129], ["N", 0.0039, 0.8355, 0.0138], ["N", 0.0026, 0.3379, 0.0131], ["Ga", 0.1672, 0.6671, 0.0506], ["Ga", 0.3346, 0.9996, 0.0517], ["Ga", 0.1662, 0.1667, 0.0523], ["Ga", 0.3325, 0.4994, 0.0514], ["Ga", 0.5008, 0.8342, 0.0501], ["Ga", 0.5009, 0.3331, 0.0518], ["Ga", 0.6671, 0.6672, 0.0513], ["Ga", 0.8331, 0.9999, 0.0513], ["Ga", 0.6676, 0.1662, 0.051], ["Ga", 0.8343, 0.5006, 0.0512], ["Ga", 0.0007, 0.834, 0.0517], ["Ga", 1.0, 0.3341, 0.0513], ["N", 0.0, 0.5, 0.0641], ["N", 0.1667, 0.8333, 0.0641], ["N", 0.0, 0.0, 0.0641], ["N", 0.1667, 0.3333, 0.0641], ["N", 0.3333, 0.6667, 0.0641], ["N", 0.3333, 0.1667, 0.0641], ["N", 0.5, 0.5, 0.0641], ["N", 0.6667, 0.8333, 0.0641], ["N", 0.5, 0.0, 0.0641], ["N", 0.6667, 0.3333, 0.0641], ["N", 0.8333, 0.6667, 0.0641], ["N", 0.8333, 0.1667, 0.0641], ["Ga", 0.0, 0.5, 0.1028], ["Ga", 0.1667, 0.8333, 0.1028], ["Ga", 0.0, 0.0, 0.1028], ["Ga", 0.1667, 0.3333, 0.1028], ["Ga", 0.3333, 0.6667, 0.1028], ["Ga", 0.3333, 0.1667, 0.1028], ["Ga", 0.5, 0.5, 0.1028], ["Ga", 0.6667, 0.8333, 0.1028], ["Ga", 0.5, 0.0, 0.1028], ["Ga", 0.6667, 0.3333, 0.1028], ["Ga", 0.8333, 0.6667, 0.1028], ["Ga", 0.8333, 0.1667, 0.1028], ["N", 0.1667, 0.6667, 0.1155], ["N", 0.3333, 1.0, 0.1155], ["N", 0.1667, 0.1667, 0.1155], ["N", 0.3333, 0.5, 0.1155], ["N", 0.5, 0.8333, 0.1155], ["N", 0.5, 0.3333, 0.1155], ["N", 0.6667, 0.6667, 0.1155], ["N", 0.8333, 1.0, 0.1155], ["N", 0.6667, 0.1667, 0.1155], ["N", 0.8333, 0.5, 0.1155], ["N", 0.0, 0.8333, 0.1155], ["N", 1.0, 0.3333, 0.1155], ["Ga", 0.1667, 0.6667, 0.1542], ["Ga", 0.3333, 1.0, 0.1542], ["Ga", 0.1667, 0.1667, 0.1542], ["Ga", 0.3333, 0.5, 0.1542], ["Ga", 0.5, 0.8333, 0.1542], ["Ga", 0.5, 0.3333, 0.1542], ["Ga", 0.6667, 0.6667, 0.1542], ["Ga", 0.8333, 1.0, 0.1542], ["Ga", 0.6667, 0.1667, 0.1542], ["Ga", 0.8333, 0.5, 0.1542], ["Ga", 0.0, 0.8333, 0.1542], ["Ga", 1.0, 0.3333, 0.1542], ["N", 0.0, 0.5, 0.1669], ["N", 0.1667, 0.8333, 0.1669], ["N", 0.0, 0.0, 0.1669], ["N", 0.1667, 0.3333, 0.1669], ["N", 0.3333, 0.6667, 0.1669], ["N", 0.3333, 0.1667, 0.1669], ["N", 0.5, 0.5, 0.1669], ["N", 0.6667, 0.8333, 0.1669], ["N", 0.5, 0.0, 0.1669], ["N", 0.6667, 0.3333, 0.1669], ["N", 0.8333, 0.6667, 0.1669], ["N", 0.8333, 0.1667, 0.1669], ["Ga", 0.0, 0.5, 0.2056], ["Ga", 0.1667, 0.8333, 0.2056], ["Ga", 0.0, 0.0, 0.2056], ["Ga", 0.1667, 0.3333, 0.2056], ["Ga", 0.3333, 0.6667, 0.2056], ["Ga", 0.3333, 0.1667, 0.2056], ["Ga", 0.5, 0.5, 0.2056], ["Ga", 0.6667, 0.8333, 0.2056], ["Ga", 0.5, 0.0, 0.2056], ["Ga", 0.6667, 0.3333, 0.2056], ["Ga", 0.8333, 0.6667, 0.2056], ["Ga", 0.8333, 0.1667, 0.2056], ["N", 0.1667, 0.6667, 0.2183], ["N", 0.3333, 1.0, 0.2183], ["N", 0.1667, 0.1667, 0.2183], ["N", 0.3333, 0.5, 0.2183], ["N", 0.5, 0.8333, 0.2183], ["N", 0.5, 0.3333, 0.2183], ["N", 0.6667, 0.6667, 0.2183], ["N", 0.8333, 1.0, 0.2183], ["N", 0.6667, 0.1667, 0.2183], ["N", 0.8333, 0.5, 0.2183], ["N", 0.0, 0.8333, 0.2183], ["N", 1.0, 0.3333, 0.2183], ["H", 0.3333, 1.0, 0.2385], ["H", 0.1667, 0.1667, 0.2385], ["H", 0.3333, 0.5, 0.2385], ["H", 0.5, 0.8333, 0.2385], ["H", 0.6667, 0.6667, 0.2385], ["H", 0.6667, 0.1667, 0.2385], ["H", 0.8333, 0.5, 0.2385], ["H", 0.0, 0.8333, 0.2385], ["H", 1.0, 0.3333, 0.2385], ["O", 0.8576, 0.1727, 0.7888], ["O", 0.6343, 0.1022, 0.6906], ["O", 0.3374, 0.6322, 0.9629], ["O", 0.1378, 0.286, 0.9653], ["Ge", 0.3951, 0.2162, 0.6233], ["B", 0.8286, 0.7925, 0.9501], ["B", 0.0122, 0.0018, 0.8621], ["Ge", 0.2512, 0.8828, 0.7421], ["O", 0.9779, 0.47, 0.8758], ["O", 0.5452, 0.3829, 0.6295], ["O", 0.6352, 0.8954, 0.6593], ["Ge", 0.042, 0.3804, 0.8948], ["Ge", 0.2637, 0.6762, 0.7817], ["O", 0.5033, 0.6914, 0.7048], ["O", 0.0926, 0.5362, 0.7875], ["O", 0.5004, 0.5351, 0.5898], ["Ge", 0.9844, 0.0468, 0.6894], ["B", 0.6371, 0.9772, 0.848], ["O", 0.5761, 0.6683, 0.8034], ["O", 0.5126, 0.0399, 0.9615], ["O", 0.0006, 0.5292, 0.9642], ["O", 0.051, 0.0192, 0.8871], ["O", 0.3775, 0.0637, 0.7443], ["O", 0.4755, 0.4644, 0.9641], ["O", 0.8529, 0.7603, 0.7736], ["Ge", 0.7564, 0.7303, 0.8024], ["O", 0.823, 0.876, 0.63], ["O", 0.8855, 0.1682, 0.9646], ["O", 0.3746, 0.5516, 0.8477], ["O", 0.0718, 0.8229, 0.7347], ["B", 0.9897, 0.5047, 0.9383], ["O", 0.6827, 0.059, 0.8701], ["O", 0.837, 0.3531, 0.8196], ["O", 0.8244, 0.0499, 0.6934], ["O", 0.8278, 0.9076, 0.8119], ["O", 0.5974, 0.9164, 0.7377], ["O", 0.0566, 0.0722, 0.7216], ["O", 0.102, 0.2096, 0.6253], ["O", 0.8115, 0.4068, 0.6293], ["Ge", 0.9443, 0.5933, 0.891], ["O", 0.443, 0.874, 0.6346], ["O", 0.9328, 0.1994, 0.8987], ["B", 0.8232, 0.8903, 0.6026], ["O", 0.3611, 0.6514, 0.7565], ["O", 0.4999, 0.6902, 0.6363], ["O", 0.9938, 0.5209, 0.5914], ["O", 0.6931, 0.1971, 0.917], ["Ge", 0.6943, 0.4383, 0.6097], ["O", 0.0747, 0.4607, 0.9259], ["O", 0.7777, 0.6208, 0.8237], ["O", 0.3076, 0.1543, 0.9653], ["O", 0.0048, 0.0366, 0.9654], ["Ge", 0.8913, 0.7292, 0.7417], ["O", 0.0331, 0.1294, 0.768], ["O", 0.6968, 0.9424, 0.9195], ["O", 0.8981, 0.5312, 0.9234], ["B", 0.9126, 0.1403, 0.7695], ["O", 0.3432, 0.6762, 0.5912], ["O", 0.6974, 0.8575, 0.5914], ["O", 0.7091, 0.6666, 0.6703], ["O", 0.8333, 0.603, 0.8675], ["O", 0.0974, 0.194, 0.6724], ["Ge", 0.7071, 0.0696, 0.7197], ["O", 0.86, 0.7177, 0.9659], ["O", 0.1925, 0.0256, 0.9276], ["O", 0.7931, 0.6023, 0.5936], ["Ge", 0.3032, 0.7959, 0.6088], ["B", 0.999, 0.0999, 0.7416], ["B", 0.5281, 0.8188, 0.6429], ["O", 0.4084, 0.0695, 0.6313], ["B", 0.2333, 0.4781, 0.8533], ["O", 0.277, 0.4407, 0.6288], ["O", 0.9466, 0.9358, 0.5899], ["O", 0.8805, 0.8322, 0.9249], ["B", 0.8717, 0.6188, 0.8411], ["Ge", 0.7268, 0.1897, 0.8055], ["O", 0.8019, 0.5455, 0.7391], ["Ge", 0.5507, 0.1859, 0.7544], ["Ge", 0.6515, 0.6698, 0.7023], ["O", 0.1594, 0.8089, 0.5922], ["O", 0.1796, 0.8975, 0.9662], ["O", 0.2835, 0.1998, 0.6494], ["O", 0.87, 0.2104, 0.6488], ["O", 0.4883, 0.251, 0.9257], ["O", 0.7116, 0.8151, 0.957], ["O", 0.3166, 0.8083, 0.719], ["Ge", 0.7196, 0.0766, 0.6637], ["B", 0.176, 0.3352, 0.613], ["O", 0.9681, 0.0784, 0.8465], ["O", 0.3333, 0.4026, 0.9236], ["Ge", 0.5949, 0.1974, 0.9438], ["B", 0.9225, 0.9586, 0.831], ["Ge", 0.4062, 0.5769, 0.6108], ["O", 0.174, 0.6846, 0.6316], ["O", 0.2457, 0.8201, 0.7739], ["B", 0.658, 0.4674, 0.7346], ["O", 0.4531, 0.9646, 0.5938], ["B", 0.4962, 0.0235, 0.622], ["B", 0.6447, 0.8227, 0.9328], ["O", 0.5733, 0.3505, 0.749], ["O", 0.9355, 0.6892, 0.639], ["Ge", 0.4078, 0.559, 0.9429], ["O", 0.6976, 0.1962, 0.7392], ["O", 0.8521, 0.1975, 0.5915], ["O", 0.1629, 0.3691, 0.5883], ["O", 0.1337, 0.4541, 0.8347], ["Ge", 0.0463, 0.8988, 0.9103], ["O", 0.3597, 0.7319, 0.8109], ["O", 0.873, 0.1105, 0.742], ["O", 0.075, 0.7709, 0.8964], ["Ge", 0.8596, 0.7816, 0.6521], ["Ge", 0.8061, 0.2503, 0.6194], ["Ge", 0.0216, 0.6525, 0.6137], ["O", 0.5777, 0.8339, 0.8496], ["B", 0.2189, 0.016, 0.9535], ["Ge", 0.4764, 0.6966, 0.8275], ["O", 0.5843, 0.1766, 0.7882], ["Ge", 0.0136, 0.4891, 0.8193], ["O", 0.1973, 0.4215, 0.8784], ["O", 0.6815, 0.3381, 0.9649], ["O", 0.978, 0.9011, 0.6754], ["Ge", 0.7513, 0.096, 0.9018], ["Ge", 0.4426, 0.7627, 0.729], ["O", 0.3225, 0.1986, 0.5923], ["O", 0.638, 0.103, 0.63], ["B", 0.0084, 0.1644, 0.9634], ["O", 0.9842, 0.8917, 0.8446], ["O", 0.5909, 0.5064, 0.7168], ["O", 0.6424, 0.2954, 0.5885], ["O", 0.5342, 0.6993, 0.9242], ["O", 0.6448, 0.0377, 0.824], ["O", 0.8007, 0.7894, 0.7213], ["B", 0.1621, 0.201, 0.6487], ["O", 0.994, 0.6249, 0.8325], ["Ge", 0.3887, 0.3048, 0.9426]]}, "definitions": "The barrier for holes is the channel's valence edge less the insulator's, and that for electrons is the insulator's conduction edge less the channel's. By our own rule, the glass's valence edge passes over one filled level for every 20 anions, which in oxides usually puts it 0.2 to 0.7 eV under the highest, and with nitrogen can put it further. Its conduction edge passes over up to as many empty levels that are spread over fewer than ten atoms.", "run_times": ["r²SCAN and HSE06 on the channel's crystal (4 atoms): 11 s on 16 vCPUs (Intel Xeon).", "melt, quench and vibrations of the glass with PET-MAD, 6 runs (126 atoms): 2,141 to 2,274 s each on 4 vCPUs (AMD EPYC).", "r²SCAN relaxation of the glass in the DFT code, 6 runs (126 atoms): 242 to 1,157 s each on 16 vCPUs (AMD EPYC, Intel Xeon).", "levels of the glass in the DFT code, once with HSE06 and twice with dielectric-dependent PBE0, 6 runs (126 atoms): 483 to 1,275 s each on 16 vCPUs (AMD EPYC, Intel Xeon).", "melt and quench of the insulator on the channel with PET-MAD, 10 runs (303 atoms): 736 to 1,977 s each on 16 vCPUs (AMD EPYC, Intel Xeon).", "r²SCAN relaxation of the stack in the DFT code, 10 runs (393 atoms): 445 to 1,421 s each on 16 vCPUs (AMD EPYC, Intel Xeon)."]}